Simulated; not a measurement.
{"formula": "CsRbHgCl4", "space_group": "P2_1/m", "property": "electric field gradients and quadrupole couplings", "method": {"name": "r²SCAN+rVV10", "program": "dft", "known_error": "These runs use's own PAW data, which differ from the ground state's."}, "notes": ["The gradients are for atoms at rest. Vzz is the tensor's principal value of largest size. A coupling is the size of eQVzz/h, for the isotope's tabulated quadrupole moment Q (Stone, IAEA, INDC(NDS)-0833, 2021). A site's number counts its element's sites in the structure's order.", "Spin–orbit coupling is left out, which can move the gradients at and beside Hg. In our tests it moved some heavy elements' by next to nothing, and Bi's in Bi₂Se₃ by over half.", "We haven't compared a gradient at Hg with measurement, so the known error doesn't cover it.", "The remaining notes are on the crystal's structure and ground state.", "The gap of a halide in r²SCAN+rVV10 is typically 25 to 35% too narrow, by our tests."], "caution": "The crystal's structure or ground state is in some doubt; see the notes after the results.", "values": {"sites": {"Cs": {"Vzz_1e21_V_per_m2": -2.8, "asymmetry": 0.54, "isotope": "133Cs", "quadrupole_coupling_size_MHz": 0.232, "highest_NQR_line_MHz": 0.048}, "Rb": {"Vzz_1e21_V_per_m2": -3.69, "asymmetry": 0.62, "isotope": "87Rb", "quadrupole_coupling_size_MHz": 11.9, "highest_NQR_line_MHz": 6.33}, "Hg": {"Vzz_1e21_V_per_m2": 11.3, "asymmetry": 0.78, "Vzz_axis": "at 80° to its shortest bond (to Cl)", "isotope": "201Hg", "quadrupole_coupling_size_MHz": 105, "highest_NQR_line_MHz": 57.8}, "Cl1": {"Vzz_1e21_V_per_m2": 16.3, "asymmetry": 0.08, "isotope": "35Cl", "quadrupole_coupling_size_MHz": 32.1, "highest_NQR_line_MHz": 16.1}, "Cl2": {"Vzz_1e21_V_per_m2": 10.9, "asymmetry": 0.0, "isotope": "35Cl", "quadrupole_coupling_size_MHz": 21.5, "highest_NQR_line_MHz": 10.8}, "Cl3": {"Vzz_1e21_V_per_m2": 13.8, "asymmetry": 0.12, "isotope": "35Cl", "quadrupole_coupling_size_MHz": 27.3, "highest_NQR_line_MHz": 13.7}}}, "structure": {"cell": {"a": 6.684, "b": 7.315, "c": 10.085, "beta": 112.52}, "sites": [["Cs", "2e", 0.1622, 0.25, 0.4], ["Rb", "2e", 0.3132, 0.25, 0.9742], ["Hg", "2e", 0.6772, 0.25, 0.769], ["Cl", "2e", 0.9349, 0.25, 0.6507], ["Cl", "2e", 0.862, 0.25, 0.0432], ["Cl", "4f", 0.5652, 0.0213, 0.28]], "relaxed_in": "r²SCAN+rVV10", "starting_structure": "a calculated one from the Alexandria database"}, "ground_state": {"method": "r²SCAN+rVV10", "program": "dft", "energy_above_hull_meV_per_atom": 28, "magnetic_order": "none"}, "notes_on_the_results": {"notes": ["The remaining notes are on the crystal's structure and ground state.", "The crystal's relaxation moved far from the starting structure."]}, "run_times": {"this_property": ["r²SCAN+rVV10 single point with electric field gradients (14 atoms, 90 k-points): 50 s on 4 vCPUs (Intel Xeon)."]}}